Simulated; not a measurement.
{"formula": "MgZn3Te4", "space_group": "I-42m", "property": "Seebeck coefficient against doping and temperature", "of": {"carriers": "electrons"}, "method": {"name": "Boltzmann equation at a constant relaxation time, on r²SCAN's bands with spin–orbit coupling and without rVV10", "program": "The DFT code and BoltzTraP2 26.3.1"}, "notes": ["BoltzTraP2 interpolated the bands from 119 k-points that symmetry leaves distinct, and misses further points near the edges by about 1 meV.", "Each mass is that of one parabolic band with as many electrons and the same conductivity or Seebeck coefficient.", "The values without an axis are for grains of all orientations side by side.", "While one sign of carrier conducts, the coefficient depends on how the relaxation time changes with energy, and not on its length. The second set of values has scattering in proportion to the density of states, which in doped crystals missed measurements by more, nearly always falling short, and sometimes had the wrong sign.", "Doping only moves the Fermi level in the static crystal's bands, which is crude at 10²¹ per cm³. Phonon drag and polarons are left out, and whether the crystal can be so doped or so heated isn't calculated.", "The remaining notes are on the crystal's structure and ground state.", "The gap in r²SCAN+rVV10 is typically 20 to 30% too narrow, by our tests.", "With spin–orbit coupling a gap in r²SCAN+rVV10 is usually too narrow, so it needn't be nearer the real one than the gap without."], "caution": "Some of these results are doubtful; see the notes after them.", "values": {"net_doping_per_cm3": [1e+18, 1e+19, 1e+20, 1e+21], "seebeck_coefficient_microvolt_per_K": {"300 K": [-248, -93, -57, null], "600 K": [-357, -186, -108, null], "900 K": [-454, -273, -155, null]}, "seebeck_coefficient_with_scattering_by_density_of_states_microvolt_per_K": {"300 K": [-196, -51, -2, null], "600 K": [-279, -100, -1, null], "900 K": [-340, -152, -21, null]}, "seebeck_coefficient_by_axis_microvolt_per_K": {"a": {"300 K": [-249, -93, -59, null], "600 K": [-359, -187, -110, null], "900 K": [-458, -276, -159, null]}, "c": {"300 K": [-248, -92, -54, null], "600 K": [-354, -182, -101, null], "900 K": [-446, -264, -144, null]}}, "conductivity_over_relaxation_time_1e18_per_ohm_m_s": {"300 K": [0.18, 1.7, 12, null], "600 K": [0.16, 1.5, 11, null], "900 K": [0.14, 1.3, 10, null]}, "conductivity_over_relaxation_time_by_axis_1e18_per_ohm_m_s": {"a": {"300 K": [0.19, 1.7, 12, null], "600 K": [0.17, 1.6, 12, null], "900 K": [0.14, 1.4, 11, null]}, "c": {"300 K": [0.17, 1.5, 10, null], "600 K": [0.15, 1.4, 9.6, null], "900 K": [0.12, 1.2, 8.8, null]}}, "undoped_seebeck_coefficient_microvolt_per_K": {"900 K": -557}, "undoped_seebeck_coefficient_with_scattering_by_density_of_states_microvolt_per_K": {"900 K": -960}, "undoped_seebeck_coefficient_by_axis_microvolt_per_K": {"a": {"900 K": -580}, "c": {"900 K": -506}}, "undoped_conductivity_over_relaxation_time_1e18_per_ohm_m_s": {"900 K": 6.7e-05}, "undoped_conductivity_over_relaxation_time_by_axis_1e18_per_ohm_m_s": {"a": {"900 K": 7e-05}, "c": {"900 K": 6.3e-05}}, "undoped_carriers_of_each_sign_per_cm3": {"900 K": 370000000000000.0}, "fermi_level_above_the_conduction_band_bottom_eV": {"300 K": [0.0, 0.1, 0.32, null], "600 K": [-0.07, 0.07, 0.3, null], "900 K": [-0.18, 0.01, 0.26, null]}, "conductivity_mass_in_electron_masses": {"300 K": [0.15, 0.17, 0.24, null], "600 K": [0.17, 0.19, 0.25, null], "900 K": [0.21, 0.22, 0.27, null]}, "seebeck_mass_in_electron_masses": {"300 K": [0.14, 0.15, 0.42, null], "600 K": [0.17, 0.2, 0.42, null], "900 K": [0.25, 0.27, 0.46, null]}, "highest_power_factor_over_relaxation_time_1e10_W_per_m_K2_s": {"300 K": 4.2, "600 K": 17, "900 K": 38}, "doping_at_that_power_factor_per_cm3": {"300 K": 2e+20, "600 K": 4e+20, "900 K": 5e+20}, "seebeck_coefficient_at_that_power_factor_microvolt_per_K": {"300 K": -42, "600 K": -69, "900 K": -99}, "with_a_coefficient_of_at_least_100_microvolt_per_K": {"highest_power_factor_over_relaxation_time_1e10_W_per_m_K2_s": {"300 K": 1.5, "600 K": 14, "900 K": 37}, "doping_at_that_power_factor_per_cm3": {"300 K": 5e+18, "600 K": 1e+20, "900 K": 5e+20}, "seebeck_coefficient_at_that_power_factor_microvolt_per_K": {"300 K": -128, "600 K": -101, "900 K": -101}}, "gap_of_these_bands_eV": 1.78}, "structure": {"cell": {"a": 6.179, "c": 12.318}, "sites": [["Mg", "2a", 0, 0, 0], ["Zn", "2b", 0, 0, 0.5], ["Zn", "4d", 0, 0.5, 0.25], ["Te", "8i", 0.2409, 0.2409, 0.3713]], "relaxed_in": "r²SCAN+rVV10", "starting_structure": "a calculated one from the Alexandria database"}, "ground_state": {"method": "r²SCAN+rVV10", "program": "dft", "energy_above_hull_meV_per_atom": 14, "magnetic_order": "none"}, "notes_on_the_results": {"notes": ["The bands have a gap of 1.78 eV, against a gap of 2.04 eV without spin–orbit coupling.", "Within 0.3 eV of their bottom, the conduction bands have minima at Γ (one valley) and at the zone-boundary point k = (0.5, 0.5, 0) (2 valleys, 0.23 eV higher). Here k is in the reciprocal axes of the conventional cell. Valleys with a barrier of under 15 meV between them count as one.", "The undoped values hang on the gap, and the coefficient above all on the assumption that electrons and holes have the same relaxation time. At 900 K they hold only for a perfect crystal, since a real one's defects can outnumber so few carriers. At 900 K the coefficient can be tens of μV/K off, since the sums count no state over 18 kT from the Fermi level. At 300 and 600 K the gap is too wide for the sums to give them.", "A null Seebeck coefficient at one doping is where the Fermi level would lie over 0.5 eV beyond the gap, which wasn't calculated.", "The highest power factor is sought among the dopings of 10¹⁷ to 10²¹ per cm³ that give the coefficient the carriers' own sign, and leave the Fermi level within 0.5 eV of the gap. At 600 and 900 K it is still rising at one of those limits. At 300, 600 and 900 K its coefficient is under 100 μV/K in size, so the carriers' own conduction of heat would leave a poor thermoelectric."], "on_the_method": {"known_error": "In our only tests with gaps over 1 eV in r²SCAN, on three oxides and TiCoSb, whose gaps reach 2.2 eV, it fell short of all 14 measured coefficients, typically by a third."}}, "run_times": {"this_property": ["r²SCAN single point, 2 runs (8 atoms): 6 s (36 k-points) and 8 s (200 k-points) on 4 vCPUs (Intel Xeon 6975P-C).", "r²SCAN single point with band energies, 2 runs (8 atoms, 36 k-points): 6 s (bands at 13 k-points) and 10 s (bands at 49 k-points) on 4 vCPUs (AMD EPYC 9R45).", "r²SCAN+SOC single point with band energies, 3 runs (8 atoms, 36 k-points): from 24 s (bands at 8 k-points) to 76 s (bands at 40 k-points) on 4 vCPUs (Intel Xeon), summing to 2.4 min.", "r²SCAN+SOC single point with band energies (8 atoms, 36 k-points, bands at 76 k-points): 26 s on 16 vCPUs (AMD EPYC).", "BoltzTraP2, band interpolation and Boltzmann transport (8 atoms, 18 bands, 119 irreducible k-points): 13 s on 4 vCPUs (AMD EPYC).", "BoltzTraP2, band interpolation and search for valleys (8 atoms, 18 bands, 119 irreducible k-points): 11 s on 4 vCPUs (AMD EPYC).", "Together these used 20 vCPU-minutes."]}}